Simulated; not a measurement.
{"formula": "Er2MgGe2", "space_group": "P4/mbm", "property": "Seebeck coefficient against doping and temperature", "of": {"carriers": "electrons"}, "method": {"name": "Boltzmann equation at a constant relaxation time, on HSE06's bands without spin–orbit coupling, as our own script fitted them to its levels and r²SCAN's", "program": "Our DFT code and BoltzTraP2 26.3.1", "known_error": "In our tests on five undoped semimetals at 300 K, it had the wrong sign in two, and missed the measured coefficients by 8 to 79 μV/K, while it gave another, Fe₂VAl, a false gap of about 1 eV. In later tests with our DFT code on ScAs and WSi₂, whose bands overlap by over 1 eV, it had the right signs, and missed their small coefficients by up to 7 μV/K. Our only test on a doped crystal whose bands overlap by over 0.1 eV in r²SCAN was Cu₃SbSe₄, which is really a semiconductor, and there it missed measured coefficients by up to 370 μV/K. Those tests were with spin–orbit coupling."}, "notes": ["Each mass is that of one parabolic band with as many electrons and the same conductivity or Seebeck coefficient. Those are of the electrons alone, and count the undoped crystal's own among them.", "The values without an axis are for grains of all orientations side by side.", "While one sign of carrier conducts, the coefficient depends on how the relaxation time changes with energy, and not on its length. The second set of values has scattering in proportion to the density of states, which in doped crystals missed measurements by more, nearly always falling short, and sometimes had the wrong sign. Among undoped semimetals it had the measured sign in CoSi, NbP, NbAs, TaAs and ScAs, but on r²SCAN's bands not in Fe₂VAl.", "Doping only moves the Fermi level in the static crystal's bands, which is crude at 10²¹ per cm³. Phonon drag and polarons are left out, and whether the crystal can be so doped or so heated isn't calculated.", "The remaining notes are on the crystal's structure and ground state.", "Er is calculated as trivalent, with its 4f electrons held in the core, so their moment and levels are left out. Its PAW file is pslibrary's, regenerated with an added f projector that was set by agreement with VASP."], "caution": "Some of these results are doubtful; see the notes after them.", "values": {"net_doping_per_cm3": [1e+18, 1e+19, 1e+20, 1e+21], "seebeck_coefficient_microvolt_per_K": {"300 K": [1, 1, 1, 2], "600 K": [2, 2, 2, 4], "900 K": [3, 3, 4, 5]}, "seebeck_coefficient_with_scattering_by_density_of_states_microvolt_per_K": {"300 K": [4, 4, 4, 4], "600 K": [5, 5, 6, 7], "900 K": [5, 5, 5, 7]}, "seebeck_coefficient_by_axis_microvolt_per_K": {"a": {"300 K": [4, 4, 4, 6], "600 K": [9, 9, 9, 11], "900 K": [15, 15, 15, 15]}, "c": {"300 K": [-3, -3, -3, -2], "600 K": [-6, -6, -6, -3], "900 K": [-9, -9, -8, -5]}}, "conductivity_over_relaxation_time_1e18_per_ohm_m_s": {"300 K": [180, 180, 180, 180], "600 K": [180, 180, 180, 170], "900 K": [180, 180, 180, 170]}, "conductivity_over_relaxation_time_by_axis_1e18_per_ohm_m_s": {"a": {"300 K": [140, 140, 140, 130], "600 K": [140, 140, 130, 130], "900 K": [140, 140, 130, 130]}, "c": {"300 K": [260, 260, 260, 270], "600 K": [260, 260, 260, 270], "900 K": [260, 260, 260, 270]}}, "undoped_seebeck_coefficient_microvolt_per_K": {"300 K": 1, "600 K": 2, "900 K": 3}, "undoped_seebeck_coefficient_with_scattering_by_density_of_states_microvolt_per_K": {"300 K": 4, "600 K": 5, "900 K": 5}, "undoped_seebeck_coefficient_by_axis_microvolt_per_K": {"a": {"300 K": 4, "600 K": 9, "900 K": 15}, "c": {"300 K": -3, "600 K": -6, "900 K": -9}}, "undoped_conductivity_over_relaxation_time_1e18_per_ohm_m_s": {"300 K": 180, "600 K": 180, "900 K": 180}, "undoped_conductivity_over_relaxation_time_by_axis_1e18_per_ohm_m_s": {"a": {"300 K": 140, "600 K": 140, "900 K": 140}, "c": {"300 K": 260, "600 K": 260, "900 K": 260}}, "undoped_carriers_of_each_sign_per_cm3": {"300 K": 1e+21, "600 K": 1.1e+21, "900 K": 1.1e+21}, "fermi_level_above_the_conduction_band_bottom_eV": {"300 K": [0.51, 0.51, 0.52, 0.62], "600 K": [0.51, 0.51, 0.52, 0.61], "900 K": [0.51, 0.51, 0.52, 0.61]}, "conductivity_mass_in_electron_masses": {"300 K": [0.35, 0.35, 0.36, 0.46], "600 K": [0.37, 0.37, 0.38, 0.47], "900 K": [0.4, 0.4, 0.41, 0.49]}, "seebeck_mass_in_electron_masses": {"300 K": [0.6, 0.6, 0.59, 0.51], "600 K": [0.61, 0.61, 0.61, 0.57], "900 K": [0.64, 0.64, 0.63, 0.61]}, "overlap_of_these_bands_eV": 1.07}, "structure": {"cell": {"a": 7.178, "c": 4.188}, "sites": [["Er", "4g", 0.1775, 0.6775, 0], ["Mg", "2b", 0, 0, 0.5], ["Ge", "4h", 0.3763, 0.8763, 0.5]], "relaxed_in": "r²SCAN", "starting_structure": "a calculated one from the Materials Project"}, "ground_state": {"method": "r²SCAN", "program": "our DFT code", "energy_above_hull_meV_per_atom": 0, "magnetic_order_without_4f_moments": "none"}, "notes_on_the_results": {"notes": ["The bands are r²SCAN's, corrected by a fit to HSE06's own levels at 61 k-points. Near the edges the fit misses a point that is left out of it by about 12 meV, on average.", "The bands have an overlap of 1.07 eV, against an overlap of 0.96 eV in r²SCAN. A narrow gap or an overlap can change much with the method, and these results with it. The 4f electrons of Er are held in the core. That leaves out their moments, which would scatter the carriers, and their levels, which may lie in the gap and trap them.", "Within 0.3 eV of their bottom, the conduction bands have minima at a point near k = (0.47, 0, 0) (4 valleys) and at a point near k = (0.33, 0.33, 0) (4 valleys, 0.20 eV higher). Here k is in the reciprocal axes of the conventional cell. Valleys with a barrier of under 15 meV between them count as one.", "These bands leave out spin–orbit coupling, which our DFT code can't give with the PAW files that we made to hold 4f in the core. It would change the coefficient wherever it splits or moves a band's edge. In VASP's r²SCAN, the bands have an overlap of 0.93 eV with it, and an overlap of 0.83 eV without.", "BoltzTraP2 interpolated the bands from 645 k-points that symmetry leaves distinct, and misses further points in and around the overlap by about 8 meV.", "If the real crystal has a gap, even HSE06 may leave it too narrow or closed, since the structure was relaxed without one, which can move the bonds that set it.", "The undoped crystal's own electrons and holes change the coefficient by 10 μV/K or more up to 10²¹ per cm³ at 300 K, up to 10²¹ at 600 K and up to 10²¹ at 900 K, and the second set's often at heavier doping and lower temperature too. Those values, of which some even have their sign reversed, hang on the overlap, and on giving electrons and holes the same relaxation time.", "The undoped values hang on the overlap, and the coefficient above all on the assumption that electrons and holes have the same relaxation time.", "No doping that was calculated gives the coefficient the carriers' own sign, so they have no power factor."]}, "run_times": {"this_property": ["Our DFT code, r²SCAN single point with band energies, 5 runs (10 atoms, 224 k-points): from 20 s (bands at 9 k-points) to 38 s (bands at 52 k-points) on 4 vCPUs (Intel Xeon), summing to 2.2 min.", "Our DFT code, r²SCAN single point with band energies, 5 runs (10 atoms, 224 k-points): from 5 s (bands at 127 k-points) to 11 s (bands at 130 k-points) on 16 vCPUs (AMD EPYC), summing to 37 s.", "Gaussian-process model of a hybrid's correction to the bands, 4 runs: 1 s each on 4 vCPUs (AMD EPYC), summing to 4 s.", "Our DFT code, HSE06 single point with band energies, 3 runs (10 atoms, 45 k-points, light settings): from 4.5 min to 5.5 min (both of those: bands at 16 k-points) on 16 vCPUs (Intel Xeon), summing to 15 min.", "BoltzTraP2, band interpolation and Boltzmann transport (10 atoms, 10 bands, 645 irreducible k-points): 11 s on 4 vCPUs (AMD EPYC).", "BoltzTraP2, band interpolation and search for valleys (10 atoms, 10 bands, 645 irreducible k-points): 9 s on 4 vCPUs (AMD EPYC).", "Together these used 4.4 vCPU-hours."]}}